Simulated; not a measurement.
{"formula": "Ba12Pd6Bi", "space_group": "Im-3", "property": "magnetic ground state among collinear orders", "method": {"name": "r²SCAN", "program": "dft", "known_error": "On metals with no moment on V to Ni or in an f shell in our tests, it told rightly whether a magnet has a net moment or is an antiferromagnet in 4 of 7, gave moments to 7 of 18 that have no magnetic order, and made weak magnets' moments several times too large. Its competing phases and elements may have used any of our builds. Put on one zero, their energies agreed within 0.13 meV per atom in nine of ten, but about one magnetic run in fifty ended in another state."}, "notes": ["The moments are spins alone, and a site's is that within a sphere whose radius is about 0.4 of its atom's shortest bond.", "The values with spin–orbit coupling rest on a further run, with no atom moved and the spins started along c. All the others leave it out.", "The polarisation is averaged over about 0.1 eV.", "r²SCAN can give a metal moments that are too large, or that the real one lacks, and can choose the wrong order."], "caution": "Some of these results are doubtful; see the notes after them.", "values": {"magnetic_order": "ferromagnetic", "kind_of_order_is_decided_in_this_method": true, "net_moment_μB_per_formula_unit": 0.94, "magnetisation_T": 0.015, "site_moments_μB": {"Ba": [0.03, -0.03]}, "spin_polarisation_at_fermi_level_percent": 3, "with_spin_orbit": {"net_spin_moment_μB_per_formula_unit": 1.24}, "without_it_on_the_same_k_points": {"net_spin_moment_μB_per_formula_unit": 1.23}}, "structure": {"cell": {"a": 11.424}, "sites": [["Ba", "24g", 0, 0.1806, 0.3108], ["Pd", "12e", 0.1204, 0, 0.5], ["Bi", "2a", 0, 0, 0]], "relaxed_in": "r²SCAN", "starting_structure": "a calculated one from the Alexandria database"}, "ground_state": {"method": "r²SCAN", "program": "dft", "energy_above_hull_meV_per_atom": 38}, "notes_on_the_results": {"notes": ["By their coarse meshes of k-points, the list's energies can be several meV off.", "This is the lowest state found from seven collinear starts. The list's distances and energies, per magnetic atom, are from rougher runs with fewer k-points, on the structure relaxed from parallel spins. With the two compared states relaxed and with the full k-points, the best other state lies 23 meV per magnetic atom higher. Most of the moment lies outside the spheres of the atoms that count as magnetic, so these energies aren't couplings between those atoms' spins. The atoms that count as magnetic here are half of the Ba.", "In its magnetic order, a distortion strains the crystal by up to 0.2% and shifts atoms by up to 0.03 Å, which is averaged out in the structure that is given."]}}